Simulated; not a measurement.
{"formula": "Na3Bi2SbS6", "space_group": "C2/m", "property": "relaxed structure and formation energy", "method": {"name": "r²SCAN", "program": "dft", "known_error": "On compounds other than oxides and halides in our tests, it missed measured formation enthalpies by 0.06 eV per atom and volumes by 1.6% on average. Its competing phases and elements may have used any of our builds. Put on one zero, their energies agreed within 0.13 meV per atom in nine of ten, but about one magnetic run in fifty ended in another state."}, "notes": ["A learned potential took the relaxation's first steps, and DFT finished it. No distortion of lower symmetry was looked for, except any that an order of spins or orbitals brings, so the crystal may be unstable against one.", "The values with spin–orbit coupling rest on a further run, with no atom moved. All the others leave it out. In our tests on four compounds of Pb, formation energies lay 0.12 eV per atom below measured enthalpies on average without the coupling, and 0.03 below with it.", "The hull is built from a list of measured and predicted phases of these elements, in the same method. Most of those were relaxed by a learned potential and then loosely by DFT, which in a few left the potential's cell as it was.", "Without spin–orbit coupling, which lowers free atoms of Tl, Pb, Bi and Po, the cohesive energy is too high.", "A label such as Na1 counts that element's sites, in the structure's order.", "Our list of phases has no other structure of this formula, so none was compared.", "Without spin–orbit coupling, the gap in r²SCAN of a compound of Pb, Bi or Po can be far wider than the real one, as it is in PbTe and Bi₂Te₃.", "With spin–orbit coupling a gap in r²SCAN is usually too narrow, so it needn't be nearer the real one than the gap without."], "values": {"formation_energy_eV_per_atom": -0.832, "energy_above_hull_meV_per_atom": 22, "cohesive_energy_eV_per_atom": 3.17, "band_gap_eV": 1.34, "gap_is_direct": false, "least_direct_gap_eV": 1.67, "density_g_per_cm3": 4.71, "volume_Å3_per_atom": 23.55, "magnetic_order": "none", "formation_energy_with_spin_orbit_eV_per_atom": -0.769, "band_gap_with_spin_orbit_eV": 0.94, "least_direct_gap_with_spin_orbit_eV": 1.25, "dimensions_of_bonding": 3, "is_polar": false, "nearest_neighbours_Å": {"Sb–S": 2.78, "Bi–S": 2.81, "Na–S": 2.9}, "neighbours": {"Na1 and Na2": "6 S at 2.90 to 2.95 Å [NaS₆ octahedron, angles 86 to 94°]", "Bi": "6 S (1 at 2.81, 4 at 2.83 and 1 at 2.86 Å) [BiS₆ octahedron]", "Sb": "6 S (2 at 2.78 and 4 at 2.79 Å) [SbS₆ octahedron]", "S1": "1 Sb at 2.78 Å, 2 Bi at 2.83 Å and 3 Na (2 at 2.90 and 1 at 2.95 Å)", "S2": "3 Bi (2 at 2.83 and 1 at 2.86 Å) and 3 Na (1 at 2.90 and 2 at 2.91 Å)", "S3": "2 Sb at 2.79 Å, 1 Bi at 2.81 Å and 3 Na (1 at 2.91 and 2 at 2.95 Å)"}, "shortest_distances_of_other_pairs_Å": {"Bi–Sb": 4.0}, "lowest_mixture_of_other_formulas": [{"formula": "NaBiS2", "space_group": "R-3m", "share_of_atoms": 0.667, "formation_energy_eV_per_atom": -0.878, "structure_is_from": "the Materials Project"}, {"formula": "NaSbS2", "space_group": "C2/c", "share_of_atoms": 0.333, "formation_energy_eV_per_atom": -0.808, "structure_is_from": "the Materials Project"}], "energy_above_that_mixture_meV_per_atom": 22}, "structure": {"cell": {"a": 17.78, "b": 4.017, "c": 8.183, "beta": 104.77}, "sites": [["Na", "2a", 0, 0, 0], ["Na", "4i", 0.3332, 0, 0.6672], ["Bi", "4i", 0.3344, 0, 0.1686], ["Sb", "2c", 0, 0, 0.5], ["S", "4i", 0.1616, 0, 0.5858], ["S", "4i", 0.1683, 0, 0.0771], ["S", "4i", 0.498, 0, 0.2628]], "relaxed_in": "r²SCAN", "before_relaxation": {"source": "a calculated one from the Alexandria database", "space_group": "C2/m", "cell": {"a": 17.921, "b": 4.04, "c": 8.248, "beta": 104.94}, "sites": [["Na", "2a", 0, 0, 0], ["Na", "4i", 0.3333, 0, 0.6675], ["Bi", "4i", 0.3343, 0, 0.1687], ["Sb", "2c", 0, 0, 0.5], ["S", "4i", 0.1612, 0, 0.5864], ["S", "4i", 0.1687, 0, 0.0761], ["S", "4i", 0.4977, 0, 0.2639]]}}, "notes_on_the_results": {"notes": ["Through its 6 S, Na1 shares edges with 6 Na, 4 Bi and 2 Sb, and corners with 2 Bi and 4 Sb. Through its 6 S, Na2 shares edges with 6 Na, 4 Bi and 2 Sb, and corners with 5 Bi and 1 Sb. Through its 6 S, Bi shares edges with 6 Na, 4 Bi and 2 Sb, and corners with 6 Na. Through its 6 S, Sb shares edges with 6 Na, 4 Bi and 2 Sb, and corners with 6 Na.", "The formation energy is relative to bcc Na, rhombohedral Bi, rhombohedral Sb and orthorhombic S₈.", "No moments survive from a start with parallel spins.", "The band gap is indirect, from a point near k = (0.97, 0.22, −0.49) to the zone-boundary point k = (1, 0, −0.5). The least direct gap lies at the zone-boundary point k = (1, 0, −0.5). Here k is in the reciprocal axes of the conventional cell."]}, "run_times": {"relaxation_and_ground_state": ["The learned potential PET-MAD, first guess at the structure, which DFT may not use (12 atoms): 14 s on 4 vCPUs (Intel Xeon).", "r²SCAN single point, 3 runs (12 atoms): from 13 s (24 k-points) to 21 s (36 k-points, spin-polarised) on 4 vCPUs (Intel Xeon), summing to 51 s.", "r²SCAN relaxation (12 atoms, 36 k-points, 4 steps): 13 s on 4 vCPUs (Intel Xeon).", "r²SCAN single point with band energies (12 atoms, 36 k-points, bands at 87 k-points): 6 s on 16 vCPUs (Intel Xeon).", "r²SCAN single point with band energies, 2 runs (12 atoms, 36 k-points): 7 s (bands at 15 k-points) and 21 s (bands at 32 k-points) on 4 vCPUs (Intel Xeon).", "r²SCAN+SOC single point with band energies, 2 runs (12 atoms, 24 k-points): 10 s (with a search for the band edges over many further k-points) and 14 s (bands at 12 k-points) on 16 vCPUs (Intel Xeon).", "Together these used 15 vCPU-minutes."]}}